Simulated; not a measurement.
{"formula": "Sr3ZnTc2O9", "space_group": "P-3m1", "property": "magnetic ground state among collinear orders", "method": {"name": "r²SCAN", "program": "dft", "known_error": "On insulators without a U in our tests, it told rightly whether a magnet has a net moment or is an antiferromagnet in 124 of 135, missed measured ordered moments by 0.4 μB on average, and gave an order to 9 of 22 that really have none. Its competing phases and elements may have used any of our builds. Put on one zero, their energies agreed within 0.13 meV per atom in nine of ten, but about one magnetic run in fifty ended in another state."}, "notes": ["The moments are spins alone, and a site's is that within a sphere whose radius is about 0.4 of its atom's shortest bond. That holds only a third to three quarters of a 4d or 5d ion's spin.", "A label such as O1 counts that element's sites, in the structure's order."], "caution": "Some of these results are doubtful; see the notes after them.", "structure": {"cell": {"a": 5.583, "c": 6.859}, "sites": [["Sr", "1a", 0, 0, 0], ["Sr", "2d", "1/3", "2/3", 0.3446], ["Zn", "1b", 0, 0, 0.5], ["Tc", "2d", "1/3", "2/3", 0.8324], ["O", "3e", 0.5, 0, 0], ["O", "6i", 0.1715, 0.8285, 0.6749]], "relaxed_in": "r²SCAN", "starting_structure": "a calculated one from the Alexandria database"}, "values": {"magnetic_order": "antiferromagnetic", "kind_of_order_is_decided_in_this_method": false, "net_moment_μB_per_formula_unit": 0.0, "site_moments_μB": {"Tc": [0.89, -0.89], "O1": [0.08, -0.08, 0.0], "O2": [0.09, -0.09, 0.03, -0.03]}, "list_of_orders": [{"order": "spins opposed in 2/3 of the Tc–Tc pairs at 3.89 Å and 2/3 at 5.64 Å", "energy_meV_per_magnetic_atom": -123}, {"order": "spins opposed in all of the Tc–Tc pairs at 3.89 Å and none at 5.64 Å", "energy_meV_per_magnetic_atom": -120}, {"order": "the ground state's order (spins opposed in 2/3 of the Tc–Tc pairs at 3.89 Å and 1/3 at 5.64 Å)", "energy_meV_per_magnetic_atom": -116}, {"order": "spins opposed in all of the Tc–Tc pairs at 3.89 Å and all at 5.64 Å", "energy_meV_per_magnetic_atom": -88}, {"order": "no moments", "energy_meV_per_magnetic_atom": 0}]}, "ground_state": {"method": "r²SCAN", "program": "dft", "energy_above_hull_meV_per_atom": 3}, "notes_on_the_results": {"notes": ["By their coarse meshes of k-points, the list's energies can be several meV off.", "Spins are opposed in 2/3 of the Tc–Tc pairs at 3.96 Å and in 5/9 at 5.58 Å. The spins form (101) layers 1.3 to 2.6 Å apart, two up and two down. The pairs that O bridges at over 140° are Tc–O–Tc at 3.96 Å (180°), 2/3 opposed.", "This is the lowest state found from ten collinear starts. The list's distances and energies, per Tc, are from rougher runs with fewer k-points, on the structure to which parallel spins first relaxed. With the two compared states relaxed and with the full k-points, this state lies 104 meV per Tc below parallel spins. The order that is lowest in the list ends 7.5 meV per Tc above this one. The list leaves out further states, from −71 up.", "This order drops a symmetry axis through the Tc ions, whose partly filled d level can then take a filling of its orbitals that parallel spins may have missed. So its difference from parallel spins may not be a coupling of the spins, and the order is in doubt.", "Parallel spins gain 61 meV per Tc over the state without moments, to which they first led, when they are relaxed from the opposed order's symmetrised structure and larger moments. That shifts atoms by up to 0.09 Å, and the gain includes any tilts or other moves that come with it. The comparison of the orders is with that state.", "In its magnetic order, a distortion strains the crystal by up to 1.8% and shifts atoms by up to 0.03 Å, which is averaged out in the structure that is given. Before that averaging, Tc has 6 O at 1.87 to 2.00 Å.", "Without a U, the gap in r²SCAN of a compound with moments on an open d shell can be several times too narrow."]}}